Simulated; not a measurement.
{"formula": "ZrMo2", "space_group": "Fd-3m", "property": "a first look at the mean thermal expansion and, from orthorhombic up, each axis's", "method": {"name": "quasi-harmonic phonons in a learned potential, starting from the crystal as relaxed in r²SCAN", "program": "the learned potential PET-MAD", "settings": {"potential": "PET-MAD"}, "run_in": "PET-MAD", "by_quantity": ["bulk modulus: PET-MAD, Reuss's bound at 300 K, on a structure that the potential relaxed and DFT didn't", "Grüneisen parameter, linear thermal expansion: PET-MAD, quasi-harmonic to first order, on a structure that the potential relaxed and DFT didn't, at 300 K", "heat capacity: PET-MAD, quasi-harmonic to first order, at constant pressure, on a structure that the potential relaxed and DFT didn't, at 300 K", "mean linear thermal expansion: PET-MAD, quasi-harmonic to first order, on a structure that the potential relaxed and DFT didn't"], "in_general": "The potential, not DFT, relaxes the crystal, whose phonons are calculated with it pulled and pushed. Grüneisen's relation gives the expansion, at the volume of 0 K. A potential's phonons can change erratically with strain. Which axis expands most is often wrong. The potential gives the forces and stresses. Our own scripts relax the crystal and take its compliance and force constants by finite differences, phonopy interpolates those, and the scripts sum over the modes.", "caveats": ["This first-order formula was chosen here over the full quasi-harmonic one because it matched measured expansions better, and this crystal may have been among those compared."]}, "structure": {"origin_choice": 2, "cell": {"a": 7.597}, "sites": [["Zr", "8a", 0.125, 0.125, 0.125], ["Mo", "16d", 0.5, 0.5, 0.5]], "relaxed_in": "r²SCAN", "starting_structure": "a measured one from the Crystallography Open Database"}, "values": {"mean_linear_thermal_expansion_at_300_K_by_a_learned_potential_in_10⁻⁶/K": 10.7, "mean_linear_thermal_expansion_from_300_to_1000_K_by_a_learned_potential_in_10⁻⁶/K": 11.1, "mean_Grüneisen_parameter_at_300_K_by_a_learned_potential": 2.01, "thermal_pressure_coefficient_at_300_K_by_a_learned_potential_in_MPa/K": 4.28, "Reuss_bulk_modulus_at_300_K_by_a_learned_potential_in_GPa": "135.5 (and 132.0 at 0 K without vibrations)", "heat_capacity_at_constant_pressure_at_300_K_by_a_learned_potential_in_J/(K·mol_of_atoms)": 24.1, "thermal_expansion_along_a_at_300_K_by_a_learned_potential_in_10⁻⁶/K": 10.7, "thermal_expansion_along_b_at_300_K_by_a_learned_potential_in_10⁻⁶/K": 10.7, "thermal_expansion_along_c_at_300_K_by_a_learned_potential_in_10⁻⁶/K": 10.7}, "notes_on_the_results": {"notes": ["Thermal expansion, quasi-harmonic to first order, in the learned potential PET-MAD, which learned r²SCAN. The potential itself relaxed the crystal, to 18.36 Å³ per atom, and every value here is for that structure, which DFT didn't relax. The phonons are on a dense mesh, with the crystal pulled and pushed a little. It leaves out electrons, spins, defects, melting and other changes of phase, and any anharmonicity beyond the modes' shift with strain.", "At 300 K the mean linear coefficient is 10.7 × 10⁻⁶/K. The mean coefficient is 7.0 at 100 K, 10.0 at 200 K, 11.0 at 400 K, 11.1 at 500 K, 11.2 at 700 K, 11.3 at 1000 K and 11.3 at 1300 K, and averages 11.1 from 300 to 1000 K. The modes and the stiffness are kept as at 0 K, so a real crystal's coefficient usually rises further when hot.", "At 300 K the coefficient is the mean Grüneisen parameter, 2.01, times the heat capacity, 2.13 J/(K cm³), over three times the bulk modulus, 133.4 GPa by Reuss's bound, all at the volume that zero-point motion gives at 0 K. The first two multiply to the thermal pressure coefficient, by which the pressure rises at fixed volume: 4.28 MPa/K.", "The lowest third of the modes, at 113 cm⁻¹ on average and with 73% of their kinetic energy on Mo, have a Grüneisen parameter of 1.43, and add 2.6 × 10⁻⁶/K to the mean coefficient. For the middle third (158 cm⁻¹, 62% on Mo) those are 2.12 and 3.8, and for the highest (213 cm⁻¹, 65% on Mo) 2.51 and 4.3.", "Zero-point motion changes the static crystal's volume by +0.42%, and warming to 300 K by a further +0.66%. That takes the bulk modulus from the static crystal's 132.0 GPa to 135.5. The heat capacity at 300 K is 23.6 J/(K·mol of atoms) at constant volume, and 24.1 at constant pressure."]}, "run_times": {"this_calculation": ["The learned potential PET-MAD, relaxation (6 atoms): 9 s on 4 vCPUs (AMD EPYC).", "The learned potential PET-MAD, relaxation, and quasi-harmonic phonons in supercells (6-atom unit cell): 53 s on 4 vCPUs (AMD EPYC).", "Together these used 4.1 vCPU-minutes."]}}